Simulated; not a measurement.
{"formula": "GeSb2Te4", "space_group": "R3m", "property": "Seebeck coefficient against doping and temperature", "of": {"carriers": "electrons"}, "method": {"name": "Boltzmann equation at a constant relaxation time, on HSE06's bands with spin–orbit coupling, as our own script fitted them to its levels and r²SCAN's", "program": "The DFT code and BoltzTraP2 26.3.1", "known_error": "In our tests on five undoped semimetals at 300 K, it had the wrong sign in two, and missed the measured coefficients by 8 to 79 μV/K, while it gave another, Fe₂VAl, a false gap of about 1 eV. In later tests with the DFT code on ScAs and WSi₂, whose bands overlap by over 1 eV, it had the right signs, and missed their small coefficients by up to 7 μV/K. In our tests on 16 doped crystals with gaps under 1 eV in r²SCAN, it missed 66 measured coefficients by 20 μV/K in the median, and nine in ten by under 70."}, "notes": ["BoltzTraP2 interpolated the bands from 488 k-points that symmetry leaves distinct, and misses further points near the edges by about 3 meV.", "Each mass is that of one parabolic band with as many electrons and the same conductivity or Seebeck coefficient. Those are of the electrons alone, and count the undoped crystal's own among them.", "The values without an axis are for grains of all orientations side by side.", "While one sign of carrier conducts, the coefficient depends on how the relaxation time changes with energy, and not on its length. The second set of values has scattering in proportion to the density of states, which in doped crystals missed measurements by more, nearly always falling short, and sometimes had the wrong sign. Among undoped semimetals it had the measured sign in CoSi, NbP, NbAs, TaAs and ScAs, but on r²SCAN's bands not in Fe₂VAl.", "Doping only moves the Fermi level in the static crystal's bands, which is crude at 10²¹ per cm³. Phonon drag and polarons are left out, and whether the crystal can be so doped or so heated isn't calculated.", "The remaining notes are on the crystal's structure and ground state.", "Without spin–orbit coupling, a narrow gap in r²SCAN+rVV10 of a compound of Sb, Te, Hg or Tl can be too wide as well as too narrow.", "With spin–orbit coupling a gap in r²SCAN+rVV10 is usually too narrow, so it needn't be nearer the real one than the gap without."], "caution": "Some of these results are doubtful; see the notes after them.", "values": {"net_doping_per_cm3": [1e+18, 1e+19, 1e+20, 1e+21], "seebeck_coefficient_microvolt_per_K": {"300 K": [35, -17, -39, -51], "600 K": [39, 15, -82, -88], "900 K": [27, 13, -93, -114]}, "seebeck_coefficient_with_scattering_by_density_of_states_microvolt_per_K": {"300 K": [6, -17, 3, -4], "600 K": [3, -3, -2, -2], "900 K": [4, 3, 0, 5]}, "seebeck_coefficient_by_axis_microvolt_per_K": {"a": {"300 K": [24, -27, -40, -48], "600 K": [26, 2, -82, -82], "900 K": [15, 2, -92, -106]}, "c": {"300 K": [105, 67, -24, -66], "600 K": [124, 111, -92, -116], "900 K": [98, 85, -97, -152]}}, "conductivity_over_relaxation_time_1e18_per_ohm_m_s": {"300 K": [3.2, 3.2, 9.7, 62], "600 K": [5.7, 5.6, 9.2, 58], "900 K": [8.7, 8.6, 10, 53]}, "conductivity_over_relaxation_time_by_axis_1e18_per_ohm_m_s": {"a": {"300 K": [4.1, 4.2, 14, 76], "600 K": [7.4, 7.4, 13, 71], "900 K": [11, 11, 14, 65]}, "c": {"300 K": [1.3, 1.1, 1.6, 35], "600 K": [2.3, 2.1, 1.9, 32], "900 K": [3.6, 3.5, 3.2, 30]}}, "undoped_seebeck_coefficient_microvolt_per_K": {"300 K": 41, "600 K": 41, "900 K": 28}, "undoped_seebeck_coefficient_with_scattering_by_density_of_states_microvolt_per_K": {"300 K": 9, "600 K": 3, "900 K": 4}, "undoped_seebeck_coefficient_by_axis_microvolt_per_K": {"a": {"300 K": 30, "600 K": 28, "900 K": 16}, "c": {"300 K": 107, "600 K": 125, "900 K": 99}}, "undoped_conductivity_over_relaxation_time_1e18_per_ohm_m_s": {"300 K": 3.2, "600 K": 5.7, "900 K": 8.7}, "undoped_conductivity_over_relaxation_time_by_axis_1e18_per_ohm_m_s": {"a": {"300 K": 4.1, "600 K": 7.4, "900 K": 11}, "c": {"300 K": 1.4, "600 K": 2.3, "900 K": 3.6}}, "undoped_carriers_of_each_sign_per_cm3": {"300 K": 8e+18, "600 K": 2e+19, "900 K": 4.2e+19}, "fermi_level_above_the_conduction_band_bottom_eV": {"300 K": [0.02, 0.04, 0.19, 0.49], "600 K": [0.03, 0.04, 0.17, 0.47], "900 K": [0.04, 0.05, 0.14, 0.44]}, "conductivity_mass_in_electron_masses": {"300 K": [0.17, 0.18, 0.29, 0.45], "600 K": [0.23, 0.24, 0.32, 0.49], "900 K": [0.31, 0.31, 0.36, 0.53]}, "seebeck_mass_in_electron_masses": {"300 K": [0.3, 0.29, 0.29, 1.7], "600 K": [0.31, 0.31, 0.38, 1.6], "900 K": [0.43, 0.44, 0.55, 1.4]}, "highest_power_factor_over_relaxation_time_1e10_W_per_m_K2_s": {"300 K": 16, "600 K": 45, "900 K": 70}, "doping_at_that_power_factor_per_cm3": {"300 K": 1e+21, "600 K": 1e+21, "900 K": 1e+21}, "seebeck_coefficient_at_that_power_factor_microvolt_per_K": {"300 K": -51, "600 K": -88, "900 K": -114}, "with_a_coefficient_of_at_least_100_microvolt_per_K": {"highest_power_factor_over_relaxation_time_1e10_W_per_m_K2_s": {"600 K": 41}, "doping_at_that_power_factor_per_cm3": {"600 K": 7e+20}, "seebeck_coefficient_at_that_power_factor_microvolt_per_K": {"600 K": -100}}, "overlap_of_these_bands_eV": 0.05}, "structure": {"cell": {"a": 4.243, "c": 41.948}, "sites": [["Ge", "3a", 0, 0, 0], ["Sb", "3a", 0, 0, 0.1452], ["Sb", "3a", 0, 0, 0.5739], ["Te", "3a", 0, 0, 0.2821], ["Te", "3a", 0, 0, 0.4379], ["Te", "3a", 0, 0, 0.7], ["Te", "3a", 0, 0, 0.8603]], "relaxed_in": "r²SCAN+rVV10", "starting_structure": "a calculated one from the Materials Project"}, "ground_state": {"method": "r²SCAN+rVV10", "program": "dft", "energy_above_hull_meV_per_atom": 15, "magnetic_order": "none"}, "notes_on_the_results": {"notes": ["The bands are r²SCAN's, corrected by a fit to HSE06's own levels at 56 k-points. Near the edges the fit misses a point that is left out of it by about 12 meV, on average.", "The bands have an overlap of 0.05 eV, against an overlap of 0.05 eV in r²SCAN with spin–orbit coupling. A narrow gap or an overlap can change much with the method, and these results with it. HSE06 was made self-consistent on a thin k-mesh, which can widen a narrow gap by about 0.05 eV.", "Within 0.3 eV of their bottom, the conduction bands have minima at a point near k = (0.02, 0.02, 0) (one valley, with one spin). Here k is in the reciprocal axes of the conventional cell. Near the conduction band's bottom the fit misses one of HSE06's own levels by 26 meV, so a valley there may be only the fit's, and the electrons' masses and coefficients may be well off. Valleys with a barrier of under 15 meV between them count as one. Where the coupling parts the spins, a valley that is named for a point may lie beside it.", "The undoped crystal's own electrons and holes change the coefficient by 10 μV/K or more up to 10¹⁹ per cm³ at 300 K, up to 10²⁰ at 600 K and up to 10²⁰ at 900 K, and the second set's often at heavier doping and lower temperature too. Those values, of which some even have their sign reversed, hang on the overlap, and on giving electrons and holes the same relaxation time.", "The undoped values hang on the overlap, and the coefficient above all on the assumption that electrons and holes have the same relaxation time.", "The highest power factor is sought among the dopings of 10¹⁷ to 10²¹ per cm³ that give the coefficient the carriers' own sign, and leave the Fermi level within 0.5 eV of the overlap. At 300, 600 and 900 K it is still rising at one of those limits. At 300 and 600 K its coefficient is under 100 μV/K in size, so the carriers' own conduction of heat would leave a poor thermoelectric.", "The remaining notes are on the crystal's structure and ground state.", "Another structure of this formula, one from Alexandria in space group R-3m, lies 7 meV per atom below the crystal."]}, "run_times": {"this_property": ["r²SCAN single point, 2 runs (7 atoms): 5 s (49 k-points) and 8 s (196 k-points) on 4 vCPUs (AMD EPYC 9R45).", "r²SCAN single point with band energies, 3 runs (7 atoms, 121 k-points): from 6 s (bands at 3 k-points) to 14 s (bands at 88 k-points) on 4 vCPUs, summing to 30 s.", "r²SCAN+SOC single point with band energies, 9 runs (7 atoms, 100 k-points): from 13 s (bands at 11 k-points) to 51 s (bands at 130 k-points) on 16 vCPUs, summing to 3.9 min.", "r²SCAN+SOC single point with band energies (7 atoms, 100 k-points, bands at 4 k-points): 26 s on 4 vCPUs (AMD EPYC).", "Gaussian-process model of a hybrid's correction to the bands, 4 runs: 4 s each on 4 vCPUs (AMD EPYC), summing to 16 s.", "HSE06+SOC single point with band energies, 3 runs (7 atoms, 16 k-points, light settings): from 1.8 min to 2.9 min (both of those: bands at 16 k-points) on 16 vCPUs (AMD EPYC), summing to 6.6 min.", "BoltzTraP2, band interpolation and Boltzmann transport (7 atoms, 14 bands, 488 irreducible k-points): 14 s on 4 vCPUs (AMD EPYC).", "BoltzTraP2, band interpolation and search for valleys (7 atoms, 14 bands, 488 irreducible k-points): 12 s on 4 vCPUs (AMD EPYC).", "Together these used 2.9 vCPU-hours."]}}